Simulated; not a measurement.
{"reaction": "Y(iBu)3 → Y(iBu)2 + iBu", "what": "Loss of iBu from triisobutylyttrium as a radical, in the gas", "ligands": {"iBu": "isobutyl"}, "about": "Each species is calculated as one uncharged molecule in vacuum, in its lowest form found, whatever its form in a real solid, liquid or vapour. Molecules are chosen to fill series, and some have never been made.", "series": ["Loss of iBu from M(iBu)3 as a radical, in the gas", "Loss of X from YX3 as a radical, in the gas", "Loss of iBu from Y(iBu)Z2 as a radical, in the gas"], "method": {"program": "The DFT code, in Gaussian basis sets, with all electrons and scalar relativity (X2C).", "structures": "Shapes, conformers and spins were searched with the learned potential OrbMol-v2. The lowest few of each spin were then relaxed in PBE0-D3(BJ), which also gave the harmonic vibrations. That used x2c-TZVPPall on C and H, and the energies' basis on other atoms.", "energies": "Single points on those structures, each with a search for lower electronic states, in x2c-TZVPPall (quadruple zeta from K on) with added diffuse functions, and with no counterpoise correction. Open shells are unrestricted, and so is a singlet where that lowers it. Each species has the spin that is lowest in ωB97M-V, which is the main method. ωB97M(2) is a double hybrid. Its second-order term can fail badly for a partly filled d shell, above all in the first row.", "CCSD(T)": "On restricted Hartree–Fock orbitals, in x2c-TZVPPall, plus MP2's change on going to x2c-QZVPPall with added diffuse functions. Hf to Hg instead have cc-pwCVTZ-PP and cc-pwCVQZ-PP, with core potentials. The valence is correlated, with any shells just under it, and the rest is frozen. It isn't extrapolated to a complete basis.", "thermal_terms": "An ideal gas at 1 bar, of rigid rotors with PBE0-D3(BJ)'s unscaled harmonic vibrations. The entropy of modes under about 100 cm⁻¹ is damped by Grimme's formula. Only one conformer counts, so entropies and free energies of floppy molecules are rough. All the methods share these terms, and the spin–orbit shift.", "charges_and_bond_orders": "Intrinsic charges and spin populations come from the DFT code's own form of intrinsic atomic orbitals, and bond orders are Wiberg–Mayer indices in similar orbitals.", "spin_orbit_coupling": "Its shift is that of self-consistent two-component PBE0, in a triple-zeta basis with spin–orbit core potentials on heavy atoms. A light degenerate radical has its first-order lowering instead, and a free F, Cl or Br atom has its hydride's shift plus that lowering (an atom's from the DFT code's built-in PBE atom)."}, "check_against_measurements": "This reaction counts as unchecked, as the check had too few cases like it. On 30 measured transition metals' bond enthalpies (nearly all to F, Cl or methyl, and none of them to Zr or Hf), ωB97M-V is off by a mean of 18 kJ/mol (4.8%), and passes the marks that were set beforehand.", "check_of_the_search": "Of 139 random reactions that were searched again, with 2.5 times the effort and other random starts, 0 of 263 species and 2 of 32 saddles came out over 4 kJ/mol lower. The largest fall in a barrier was 41 kJ/mol (13%). The reaction enthalpies moved by a mean of 0.1 kJ/mol (0.04%). That leaves out 1 whose repeat hadn't ended.", "products_less_reactants": {"enthalpy_at_298_K_kJ_per_mol": {"ωB97M-V": 299.1, "PBE0-D3(BJ)": 276.8, "r²SCAN-D4": 268.5, "ωB97M(2)": 291.9, "CCSD(T)": 298.8}, "agreement": "The 5 values agree on its sign. They span 31 kJ/mol, or 10% of ωB97M-V's.", "its_parts_kJ_per_mol": {"ωB97M-V electronic energy": 306.5, "spin–orbit shift": 0.0, "PBE0-D3(BJ) zero-point energy": -10.2, "heating to 298 K": 2.8}, "PBE0-D3(BJ)_entropy_at_298_K_J_per_mol_K": 212, "ωB97M-V_Gibbs_energy_at_1_bar_kJ_per_mol": {"298 K": 236, "500 K": 192, "700 K": 149}, "D3(BJ)_dispersion's_part_of_PBE0's_value_kJ_per_mol": 21.4}, "the_broken_bond_in_PBE0-D3(BJ)": {"ligand": "iBu", "distances_Å": {"Y–C": 2.353}, "bond_order": 0.71, "relaxed_force_constant_N_per_m": 143, "ligand's_intrinsic_charge_e": -0.41, "ligand's_Bader_charge_e": -0.65, "electronic_energy_to_part_the_unrelaxed_fragments_kJ_per_mol": 321, "their_relaxation_afterwards_kJ_per_mol": {"the rest": 3, "the ligand": -41}}, "ceilings_on_the_rate": {"method": "A rough ceiling, as no path was searched: the equilibrium constant, times the rate at which the two products would rejoin if every collision of hard spheres 5 Å across did so, and at most kT/h. A barrier to rejoining, a change of spin or the need to line up makes the real rate lower, perhaps by powers of ten. It's the forward rate alone, in the high-pressure limit, so a small molecule at a reactor's pressure can be far slower, and a surface far faster. The rates aren't checked against measurements, and an error of 10 kJ/mol changes one 8-fold at 300 °C. The methods share their entropies, whose error can be tenfold too, and isn't in the spread.", "200 °C": {"log10_of_the_rate_per_s": {"ωB97M-V": -12.1, "PBE0-D3(BJ)": -9.6, "r²SCAN-D4": -8.7, "ωB97M(2)": -11.3, "CCSD(T)": -12.0}, "spread_across_methods_in_powers_of_ten": 3.4, "in_ωB97M-V": {"set_by": "the products' parting", "ΔH_kJ_per_mol": 298, "log10_of_the_prefactor_of_exp(−ΔH/RT)_per_s": 20.8}}, "300 °C": {"log10_of_the_rate_per_s": {"ωB97M-V": -6.3, "PBE0-D3(BJ)": -4.3, "r²SCAN-D4": -3.5, "ωB97M(2)": -5.7, "CCSD(T)": -6.3}, "spread_across_methods_in_powers_of_ten": 2.8, "in_ωB97M-V": {"set_by": "the products' parting", "ΔH_kJ_per_mol": 297, "log10_of_the_prefactor_of_exp(−ΔH/RT)_per_s": 20.7}}, "400 °C": {"log10_of_the_rate_per_s": {"ωB97M-V": -2.3, "PBE0-D3(BJ)": -0.6, "r²SCAN-D4": 0.1, "ωB97M(2)": -1.7, "CCSD(T)": -2.3}, "spread_across_methods_in_powers_of_ten": 2.4, "in_ωB97M-V": {"set_by": "the products' parting", "ΔH_kJ_per_mol": 296, "log10_of_the_prefactor_of_exp(−ΔH/RT)_per_s": 20.7}}}, "species": [{"species": "Y(iBu)3", "name": "triisobutylyttrium", "formula": "C12H27Y", "spin": "singlet", "starts_relaxed": {"by the learned potential": 64, "by DFT, until clearly higher": 2}, "in_PBE0-D3(BJ)": {"bonds_to_the_centre": [{"ligand": "iBu", "count": 2, "distances_Å": {"Y–C": 2.353}, "bond_order": 0.71, "relaxed_force_constant_N_per_m": 143, "ligand's_intrinsic_charge_e": -0.41}, {"ligand": "iBu", "count": 1, "distances_Å": {"Y–C": 2.342}, "bond_order": 0.72, "relaxed_force_constant_N_per_m": 145, "ligand's_intrinsic_charge_e": -0.36}], "angles_degrees": {"C–Y–C": [117, 118, 125]}, "centre's_charge_e": {"intrinsic": 1.16, "Bader": 1.95}, "dipole_moment_D": 0.38, "highest_filled_level_eV": -5.56, "orbital_gap_eV": 4.96, "zero_point_energy_kJ_per_mol": 939.7, "entropy_at_298_K_J_per_mol_K": 596, "strongest_harmonic_infrared_bands_[cm⁻¹,km/mol]": [[2549, 243], [2745, 87], [3033, 186], [3107, 91], [3116, 82]], "atoms_Å": "Y 0.000 0.000 0.000; C 1.985 3.396 -0.327; C 1.594 2.191 0.518; C 2.522 2.025 1.714; C 0.127 2.162 0.919; H 1.329 3.495 -1.195; H 1.885 4.306 0.268; H 3.017 3.329 -0.684; H 1.867 1.309 -0.151; H 2.439 2.900 2.362; H 2.252 1.147 2.305; H 3.566 1.918 1.408; H 0.010 2.328 1.992; H -0.451 2.927 0.390; C 1.102 -0.338 -2.737; C -0.153 0.523 -2.587; C -0.497 1.203 -3.907; C -1.279 -0.279 -1.942; H 1.447 -0.833 -1.810; H 1.949 0.235 -3.118; H 0.894 -1.159 -3.427; H 0.122 1.382 -1.917; H 0.330 1.813 -4.284; H -1.372 1.843 -3.788; H -0.736 0.446 -4.657; H -2.230 0.259 -2.013; H -1.388 -1.247 -2.439; C 0.334 -2.179 3.469; C 0.038 -1.645 2.073; C -1.201 -2.325 1.488; C 1.197 -1.705 1.083; H -0.514 -2.051 4.150; H 0.572 -3.243 3.410; H 1.198 -1.668 3.897; H -0.241 -0.570 2.264; H -2.073 -2.222 2.137; H -1.501 -1.960 0.489; H -0.993 -3.388 1.346; H 1.293 -2.716 0.676; H 2.139 -1.436 1.571"}}, {"species": "Y(iBu)2", "name": "diisobutylyttrium", "formula": "C8H18Y", "spin": "doublet", "⟨S²⟩_in_ωB97M-V": 0.751, "starts_relaxed": {"by the learned potential": 36, "by DFT, until clearly higher": 3}, "in_PBE0-D3(BJ)": {"bonds_to_the_centre": [{"ligand": "iBu", "count": 2, "distances_Å": {"Y–C": 2.314}, "bond_order": 0.83, "relaxed_force_constant_N_per_m": 133, "ligand's_intrinsic_charge_e": -0.42}], "angles_degrees": {"C–Y–C": [112]}, "centre's_charge_e": {"intrinsic": 0.85, "Bader": 1.29}, "centre's_intrinsic_spin_population": 0.97, "dipole_moment_D": 1.61, "highest_filled_level_eV": -4.13, "orbital_gap_eV": 2.34, "zero_point_energy_kJ_per_mol": 623.2, "entropy_at_298_K_J_per_mol_K": 495, "strongest_harmonic_infrared_bands_[cm⁻¹,km/mol]": [[2923, 50], [3019, 56], [3027, 78], [3084, 114], [3108, 179]], "atoms_Å": "Y 0.000 0.000 0.000; C -1.903 -4.340 -0.005; C -1.011 -3.186 0.438; C 0.441 -3.644 0.512; C -1.146 -1.957 -0.460; H -1.626 -4.670 -1.011; H -1.819 -5.200 0.666; H -2.951 -4.036 -0.035; H -1.320 -2.908 1.453; H 0.556 -4.523 1.151; H 1.095 -2.862 0.911; H 0.810 -3.907 -0.485; H -0.845 -2.233 -1.489; H -2.210 -1.670 -0.545; C 0.748 -0.586 4.644; C 0.085 -0.766 3.282; C -1.412 -0.502 3.389; C 0.713 0.109 2.199; H 1.818 -0.800 4.589; H 0.635 0.447 4.987; H 0.308 -1.242 5.400; H 0.214 -1.818 2.995; H -1.930 -0.708 2.447; H -1.598 0.545 3.647; H -1.878 -1.121 4.159; H 1.805 -0.056 2.168; H 0.597 1.172 2.488"}}, {"species": "iBu", "name": "isobutyl radical", "formula": "C4H9", "smiles": "[CH2]C(C)C", "spin": "doublet", "⟨S²⟩_in_ωB97M-V": 0.753}], "run_times": ["search over shapes, conformers and spins, with the learned potential OrbMol-v2, 3 runs (13 to 40 atoms): 25 to 667 s each on 4 vCPUs (AMD EPYC).", "PBE0-D3(BJ) relaxations and vibrations, in the DFT code, 2 runs (27 to 40 atoms): 678 to 761 s each on 16 vCPUs (AMD EPYC).", "single points in four functionals, with PBE0's charges and bond orders, in the DFT code, 2 runs (27 to 40 atoms): 383 to 514 s each on 16 vCPUs (AMD EPYC).", "PBE0-D3(BJ) relaxations and vibrations, in the DFT code (13 atoms): 43 s on 4 vCPUs (AMD EPYC).", "single points in four functionals, with PBE0's charges and bond orders, in the DFT code (13 atoms): 35 s on 4 vCPUs (AMD EPYC).", "PBE0 single points without and with spin–orbit coupling, in the DFT code (40 atoms): 43 s on 16 vCPUs (AMD EPYC).", "CCSD(T) in a triple-zeta basis, and MP2 in a quadruple-zeta one, in the DFT code, 2 runs (27 to 40 atoms): 85 to 88 s each on one H200.", "PBE0 single points without and with spin–orbit coupling, in the DFT code (27 atoms): 300 s on 8 vCPUs (Intel Xeon).", "PBE0 single points without and with spin–orbit coupling, in the DFT code (13 atoms): 27 s on 4 vCPUs (AMD EPYC).", "CCSD(T) in a triple-zeta basis, and MP2 in a quadruple-zeta one, in the DFT code (13 atoms): 80 s on 8 vCPUs (AMD EPYC).", "PBE0-D3(BJ) single points of the two unrelaxed fragments, in the DFT code (27 atoms): 21 s on 16 vCPUs (AMD EPYC)."]}